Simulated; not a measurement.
{"formula": "CrSO4", "space_group": "Cmcm", "property": "magnetic ordering temperature, exchange couplings and magnons", "method": {"name": "r²SCAN+U (U = 1 eV on Cr) fit to collinear orders' energies, with a classical Monte Carlo", "program": "The DFT code and UppASD 6.0.2", "known_error": "On oxides and fluorides with a U it was mostly too low, and came within a quarter of the measured ordering temperature for 7 of 9 in our first test but only 1 of 11 in a second, where it gave 0.1 to 2 times the measured one, and it was far too high for a ferromagnetic iodide."}, "notes": ["These values belong to the calculated collinear order, which may well not be the real one, and another order would have others.", "The couplings are from the energies of collinear orders, with the relaxed crystal held. 15 runs were made, in cells of up to 24 atoms. The k-meshes have 30 to 60 points.", "The model leaves out anisotropy, which can hold a collinear order against a small gain.", "The Curie–Weiss temperature is much rougher than an ordering temperature, and can have the wrong sign where couplings compete.", "A coupling's neighbours are the number of such pairs that an atom of its first site has, on average.", "With the same couplings, quantum spins S would have mean-field and Curie–Weiss temperatures (S + 1)/S times as large as these classical ones.", "With a U the couplings and magnons may still be too strong. Classical spins order too low, which can hide that in the temperature.", "The remaining notes are on the crystal's structure and ground state.", "In our tests on oxides, the gap in r²SCAN with a U missed measured ones by 0.5 eV on average, and was about as often too wide as too narrow.", "r²SCAN+U can choose the wrong magnetic order, or give one to a crystal that really has none."], "caution": "Some of these results are doubtful; see the notes after them.", "structure": {"cell": {"a": 5.327, "b": 7.965, "c": 6.819}, "sites": [["Cr", "4a", 0, 0, 0], ["S", "4c", 0, 0.3466, 0.25], ["O", "8f", 0, 0.2446, 0.0705], ["O", "8g", 0.2279, 0.4549, 0.25]], "relaxed_in": "r²SCAN+U (U = 1 eV on Cr)", "starting_structure": "a calculated one from the Open Quantum Materials Database"}, "values": {"neel_temperature_K": null, "mean_field_temperature_K": null, "curie_weiss_temperature_K": -18, "model_keeps_the_order": false, "magnon_bandwidth_meV": null, "mean_spins_with_what_they_induce_μB": {"Cr": 4.0}, "chief_couplings": [{"pair": "Cr–Cr", "distance_Å": 3.41, "neighbours": 2, "spins": "opposed", "J_meV": -3.72}, {"pair": "Cr–Cr", "distance_Å": 5.33, "neighbours": 2, "spins": "parallel", "J_meV": -1.37}, {"pair": "Cr–Cr", "distance_Å": 5.88, "neighbours": 8, "spins": "parallel", "J_meV": 0.69}, {"pair": "Cr–Cr", "distance_Å": 6.32, "neighbours": 4, "spins": "opposed", "J_meV": -0.03}]}, "ground_state": {"method": "r²SCAN+U", "program": "dft", "energy_above_hull_meV_per_atom": 150, "magnetic_order": "antiferromagnetic"}, "notes_on_the_results": {"notes": ["They are fitted to E = −Σ J e·e over pairs of unit vectors, so a positive J favours parallel spins. There are 6 couplings, out to 6.8 Å, which take in those of longer bonds. Of the couplings, 2 are too small to tell from none, and taken as none. The fit misses the energies by 0.03 meV per spin, where those energies span 13 meV per spin.", "All of one atom's couplings add up to: Cr +10.4 meV. In such a sum each counts as positive where it favours this order. In the model, parallel spins lie 7.6 meV per spin above this order, with the structure held.", "Cooled in UppASD, the model ends in a spiral or canted state, 0.58 meV per spin below this order. That gain is 10.0% of the cooled state's energy. In that state the Cr–Cr pairs at 5.33 Å that are parallel in this order have a mean cosine of −0.50, and the Cr–Cr pairs at 5.88 Å that are parallel in this order have a mean cosine of +0.50.", "In a classical Monte Carlo (UppASD) the cooled state orders at 25 K, against 45 K in mean field. Since that state isn't the collinear order that was calculated, neither of its temperatures is given as a value.", "The remaining notes are on the crystal's structure and ground state.", "Another structure of this formula, one from the Materials Project in space group Pnma, lies 18 meV per atom below the crystal.", "In rougher runs, whose k-points may differ, another magnetic order lies only 0.2 meV per Cr above the one that is given, and has a gap in r²SCAN+U that is about 0.5 eV wider."]}, "run_times": {"this_property": ["r²SCAN+U single point, 13 runs (spin-polarised): from 10 s (12 atoms, 60 k-points) to 23 s (24 atoms, 36 k-points) on 4 vCPUs (AMD EPYC), summing to 3.8 min.", "r²SCAN+U single point, 2 runs (24 atoms, 45 k-points, spin-polarised): 10 s each on 16 vCPUs (AMD EPYC).", "UppASD, classical Heisenberg Monte Carlo temperature scan with the model's ground state (4 spins and 32 couplings per cell, supercells of some thousands of spins): 35 s on 16 vCPUs (AMD EPYC).", "Together these used 30 vCPU-minutes."]}}